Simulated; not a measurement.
{"formula": "Ca2Pt4AuGe3", "space_group": "P-4m2", "property": "electric field gradients and quadrupole couplings", "method": {"name": "r²SCAN", "program": "dft", "known_error": "These runs use's own PAW data, which differ from the ground state's."}, "notes": ["The gradients are for atoms at rest. Vzz is the tensor's principal value of largest size. A coupling is the size of eQVzz/h, for the isotope's tabulated quadrupole moment Q (Stone, IAEA, INDC(NDS)-0833, 2021). A site's number counts its element's sites in the structure's order.", "Spin–orbit coupling is left out, which can move the gradients at and beside Pt and Au. In our tests it moved some heavy elements' by next to nothing, and Bi's in Bi₂Se₃ by over half."], "structure": {"cell": {"a": 4.181, "c": 10.899}, "sites": [["Ca", "2g", 0, 0.5, 0.2548], ["Pt", "1a", 0, 0, 0], ["Pt", "1b", 0.5, 0.5, 0], ["Pt", "2g", 0, 0.5, 0.6535], ["Au", "1c", 0.5, 0.5, 0.5], ["Ge", "1d", 0, 0, 0.5], ["Ge", "2g", 0, 0.5, 0.8715]], "relaxed_in": "r²SCAN", "starting_structure": "a calculated one from the Alexandria database"}, "values": {"sites": {"Ca": {"Vzz_1e21_V_per_m2": 1.61, "asymmetry": 0.05, "isotope": "43Ca", "quadrupole_coupling_size_MHz": 1.58, "highest_NQR_line_MHz": 0.339}, "Pt1": {"Vzz_1e21_V_per_m2": 3.5, "asymmetry": 0.0}, "Pt2": {"Vzz_1e21_V_per_m2": 2.68, "asymmetry": 0.0}, "Pt3": {"Vzz_1e21_V_per_m2": -9.48, "asymmetry": 0.01}, "Au": {"Vzz_1e21_V_per_m2": -4.09, "asymmetry": 0.0, "Vzz_axis": "along c", "isotope": "197Au", "quadrupole_coupling_size_MHz": 54.1, "highest_NQR_line_MHz": 27.1}, "Ge1": {"Vzz_1e21_V_per_m2": -5.75, "asymmetry": 0.0, "isotope": "73Ge", "quadrupole_coupling_size_MHz": 27.3, "highest_NQR_line_MHz": 4.54}, "Ge2": {"Vzz_1e21_V_per_m2": -6.6, "asymmetry": 0.07, "isotope": "73Ge", "quadrupole_coupling_size_MHz": 31.3, "highest_NQR_line_MHz": 5.21}}}, "ground_state": {"method": "r²SCAN", "program": "dft", "energy_above_hull_meV_per_atom": 56, "magnetic_order": "none"}, "notes_on_the_results": {"notes": ["By Löwdin's projections in the DFT code, Au's d orbitals hold 9.66 electrons, and dxy + dx²−y² − (dxz + dyz)/2 − dz² is −0.03, with z along the axis of Vzz. These counts move charge from anions to cations, so they compare only between sites with like neighbours, and to about 0.03 electron. A positive imbalance makes Vzz more positive, but uneven p orbitals, which aren't counted, often outweigh it.", "The gradient at Pt1, Pt2 and Pt3 is what is left of large parts that cancel.", "The gradient at Au is less sure than the known error says. Those of linear gold(I) were 11 to 38% too small, and those of square-planar gold(III) up to 1.9 mm/s off, most of all where the measured one is near zero.", "At Ca, Pt1, Pt2, Pt3, Ge1 and Ge2, a coarser mesh of k-points may change the gradient by up to a quarter, or by 0.04 × 10²¹ V/m² where it is small.", "We haven't compared a gradient at Pt1, Pt2 and Pt3 with measurement, so the known error doesn't cover it."]}, "run_times": {"this_property": ["r²SCAN single point with electric field gradients (10 atoms, 2,000 k-points): 4.7 min on 4 vCPUs (Intel Xeon).", "r²SCAN single point with electric field gradients on a coarser k-mesh as a check (10 atoms, 968 k-points): 42 s on 4 vCPUs (Intel Xeon).", "r²SCAN single point (10 atoms, 432 k-points): 61 s on 4 vCPUs (Intel Xeon).", "Together these used 26 vCPU-minutes."]}}